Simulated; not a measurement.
{"series": "The hop of an interstitial Hf in crystals with a gap, at the charge 0", "what_changes": "the host", "about": "These values are gathered from the members' own records, and the series may have further members that aren't given here. A pair of members is compared in the methods that have both. The methods disagree on it if two put it in opposite orders, each by more than any stated margin, and it's otherwise too close to tell if one is within that margin. Signs are counted likewise. A percentage is null where the mean size is within the margin. Agreement between methods doesn't show that they're right.", "quantities": [{"quantity": "the migration volume, in Å³", "methods_and_checks": ["Plane-wave PAW DFT, from supercells' stresses, with each method on its own lattice. This kind missed its check against measurements. The main methods missed five measured migration volumes, all small, by 93% of their mean size on average. Only one was in a host with a gap, germanium, where r²SCAN has the right sign but over twice the size. No saddle's anisotropy was checked. A migration volume can depend on the supercell's size, mostly in oxides and Ge. In r²SCAN a larger supercell changed 13 of 77 migration volumes by over 10% and 0.5 Å³, with a median of 19% among those. Ten of them were among the 32 in oxides, and two among the five in Ge."], "members": [{"member": "SiGe ordered as zinc blende", "note": "By the search, a change of spin on the way could lower the barrier.", "r²SCAN": 12.9, "HSE06": 13.1, "PBEsol": 12.6}, {"member": "diamond", "note": "The atom that moves most is C.", "r²SCAN": 1.5, "HSE06": 1.5, "PBEsol": 1.4}, {"member": "silicon", "note": "By the search, a change of spin on the way could lower the barrier.", "r²SCAN": 10.9, "HSE06": 11.0, "PBEsol": 9.3}, {"member": "zinc-blende BAs", "r²SCAN": 6.9, "HSE06": 7.2, "DD-r²SCAN": 7.2}, {"member": "zinc-blende GaP", "note": "The atom that moves most is Ga.", "r²SCAN": 7.7, "HSE06": 7.7, "PBEsol": 7.0}], "agreement": {"margin": 0.7, "all methods": {"on_each_member's_sign": {"agree": 5, "disagree": 0}, "on_each_pair's_order": {"agree": 9, "disagree": 0, "too_close_to_tell": 1}}, "HSE06 against r²SCAN": {"on_each_member's_sign": {"agree": 5, "disagree": 0}, "on_each_pair's_order": {"agree": 9, "disagree": 0, "too_close_to_tell": 1}, "mean_difference": 0.12, "mean_absolute_difference_as_percent_of_the_mean_size": 1.5, "mean_absolute_difference_in_changes_between_members_as_percent_of_their_mean_size": 3.0}, "PBEsol against r²SCAN": {"on_each_member's_sign": {"agree": 4, "disagree": 0}, "on_each_pair's_order": {"agree": 6, "disagree": 0}, "mean_difference": -0.675, "mean_absolute_difference_as_percent_of_the_mean_size": 8.2, "mean_absolute_difference_in_changes_between_members_as_percent_of_their_mean_size": 13.1}}}]}